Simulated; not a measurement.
{"formula": "VFe4", "space_group": "I4/m", "property": "relaxed structure and formation energy", "method": {"name": "r²SCAN", "program": "dft", "known_error": "On magnetic metals in our tests, it missed measured formation enthalpies by 0.08 eV per atom and volumes by 2% on average. Its competing phases and elements may have used any of our builds. Put on one zero, their energies agreed within 0.13 meV per atom in nine of ten, but about one magnetic run in fifty ended in another state."}, "notes": ["A learned potential took the relaxation's first steps, and DFT finished it. No distortion of lower symmetry was looked for, except any that an order of spins or orbitals brings, so the crystal may be unstable against one.", "The hull is built from a list of measured and predicted phases of these elements, in the same method. Most of those were relaxed by a learned potential and then loosely by DFT, which in a few left the potential's cell as it was.", "In our tests the cohesive energies of 22 transition metals missed by 0.4 eV per atom on average, and a compound carries its elements' errors in proportion.", "The states at the Fermi level are averaged over about 0.1 eV.", "The formation energy is relative to bcc V and ferromagnetic bcc Fe.", "r²SCAN puts the magnetic metals Cr, Fe and Co too low in energy beside many of their compounds, so one that has been made can seem unstable, most of all where that element is among its competing phases. In our tests, the formation energies of CoSb, Co₂P, Zr₂Co, HfCo₂, FeGe, FeSi and Cr₃Si lay about 0.1 to 0.2 eV per atom above measured ones, but those of Pt's alloys with Cr or Fe (CrPt₃, FePt, FePt₃ and Fe₃Pt) lay about as far below.", "r²SCAN can give a metal moments that are too large, or that the real one lacks, and can choose the wrong order."], "caution": "Some of these results are doubtful; see the notes after them.", "values": {"formation_energy_eV_per_atom": -0.092, "energy_above_hull_meV_per_atom": 9, "cohesive_energy_eV_per_atom": 4.76, "band_gap_eV": 0.0, "states_at_fermi_level_per_eV_per_atom": 0.43, "unenhanced_sommerfeld_coefficient_mJ_per_K2_per_mol_of_atoms": 1.01, "density_g_per_cm3": 7.62, "volume_Å3_per_atom": 11.96, "magnetic_order": "ferrimagnetic", "kind_of_order_is_decided_in_this_method": true, "net_moment_μB_per_formula_unit": 7.97, "dimensions_of_bonding": 3, "is_polar": false, "nearest_neighbours_Å": {"Fe–Fe": 2.48, "V–Fe": 2.51}, "neighbours": {"V": "12 Fe (8 at 2.51 and 4 at 2.86 Å) and 2 V at 2.91 Å", "Fe": "11 Fe (6 at 2.48 to 2.50 and 5 at 2.84 to 2.91 Å) and 3 V (2 at 2.51 and 1 at 2.86 Å)"}, "lowest_mixture_of_other_formulas": [{"formula": "VFe3", "space_group": "Immm", "share_of_atoms": 0.6, "formation_energy_eV_per_atom": -0.115, "structure_is_from": "our own calculations"}, {"formula": "VFe7", "space_group": "I4/mmm", "share_of_atoms": 0.4, "formation_energy_eV_per_atom": -0.08, "structure_is_from": "our own calculations"}], "energy_above_that_mixture_meV_per_atom": 9}, "structure": {"cell": {"a": 6.412, "c": 2.909}, "sites": [["V", "2a", 0, 0, 0], ["Fe", "8h", 0.1976, 0.3996, 0]], "relaxed_in": "r²SCAN", "before_relaxation": {"source": "a calculated one from the Alexandria database", "space_group": "I4/m", "cell": {"a": 6.368, "c": 2.909}, "sites": [["V", "2a", 0, 0, 0], ["Fe", "8h", 0.199, 0.4007, 0]]}}, "notes_on_the_results": {"notes": ["Another structure of this formula, one from OQMD in space group P4_2/m, lies 3 meV per atom below the crystal, which counts as a tie, and has nearly the same volume."]}, "run_times": {"relaxation_and_ground_state": ["The learned potential PET-OMat, first guess at the structure, which DFT may not use (5 atoms): 8 s on 4 vCPUs (Intel Xeon).", "r²SCAN single point (5 atoms, 160 k-points, spin-polarised): 12 s on 4 vCPUs (AMD EPYC).", "r²SCAN relaxation, 2 runs (spin-polarised): 10 s (5 atoms, 648 k-points, 6 steps) and 49 s (10 atoms, 336 k-points, 8 steps) on 16 vCPUs (AMD EPYC).", "r²SCAN single point, 10 runs (5 atoms): from 7 s (1,029 k-points, light settings) to 39 s (1,029 k-points, spin-polarised, light settings) on 4 vCPUs (AMD EPYC), summing to 3.4 min.", "r²SCAN single point, 8 runs (10 atoms, spin-polarised): from 9 s (540 k-points, light settings) to 57 s (847 k-points) on 16 vCPUs (AMD EPYC), summing to 2.8 min.", "r²SCAN single point with band energies (5 atoms, 1,536 k-points, bands at 550 k-points, spin-polarised): 18 s on 16 vCPUs (AMD EPYC).", "Together these used 80 vCPU-minutes."]}}